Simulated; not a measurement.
{"material": "Fm-3m Ni(100) on Cmcm ZrSi₂(010)", "family": "joints between two conductors", "design": {"substrate": "ZrSi2", "film": "Ni", "fit": 1}, "method": "One abrupt interface between two stoichiometric slabs in vacuum, at 0 K, with the film strained to the substrate. Indices are on the axes of each space group's standard setting. Each crystal was relaxed beforehand in r²SCAN+rVV10 in VASP. The learned potential PET-MAD ranked its faces and endings, and with D3 chose the arrangement, and but for magnetic metals and some other magnets set the film's thinning and inner displacements and each slab's far face, which DFT holds as they are. r²SCAN+rVV10 in our DFT code (PAW, 480 eV, dipole correction) relaxed up to 6 Å on each side of the interface, and the same atoms of each slab alone, for up to three pairs of endings. The values are those of the pair with the highest work of separation less the cost of its two cuts, which is the potential's less what the bare slabs gain in DFT.", "check_against_measurements": {"summary": "The works were compared with published values for 30 pairs. The 6 pairs of solid elements, whose values rest on estimated surface energies, were 0.27 J/m² off (root mean square), but the 24 of a metal on a carbide, nitride or boride, mostly measured as liquid drops and then raised by 28% (the median by which the solid metals' calculated surface energies exceed their liquids' measured surface tensions), were 1.3 J/m² too high on average, and their differences hardly beat predicting none (1.15 against 1.26 J/m²). The work functions of 41 faces, nearly all of elements, were 0.31 eV off, and 0.11 eV too low on average. Works between other compounds, and the distance, are unchecked. About a fifth of the library was added after this comparison: most of its magnets, ordered alloys and semimetals, every crystal of over 24 atoms, and those with Pr, Nd or a noble gas.", "properties": {"work of separation": {"bar": "missed, with an error in a change of 1.18 J/m², against a bar of 0.45 and 1.44 for predicting no change", "least_change_taken_as_resolved": "1.45 J/m²"}, "contact potential": {"bar": "missed, with an error in a change of 0.41 eV, against a bar of 0.30 and 0.82 for predicting no change", "least_change_taken_as_resolved": "0.45 eV"}}}, "warnings": ["Nothing tests how far the two crystals would react in time, or whether this interface could be grown. Other faces, endings or oxygen contents can give very different values."], "substrate": {"formula": "ZrSi2", "space_group": "Cmcm", "lattice_lengths_A": [3.682, 14.811, 3.664], "face": "(010)", "cells_in_the_ending": 1, "outer_planes_before_relaxing": "Si₂, Zr at 2.1 Å, Si at 2.9 Å", "on_the_relaxed_bare_face": "each element's outermost atom lies at a depth of 0.0 Å for Si and 2.3 Å for Zr", "bare_work_function_eV": 5.43}, "film": {"formula": "Ni", "space_group": "Fm-3m", "lattice_lengths_A": [3.469, 3.469, 3.469], "face": "(100)", "cells_in_the_ending": 1, "outer_planes_before_relaxing": "Ni, Ni at 1.7 Å", "note": "The lattice lengths are the unstrained crystal's, and the bare levels the strained film's.", "bare_work_function_eV": 5.06}, "fit": "9 cells of Ni(100) on 4 of ZrSi₂(010), with [01-1] along [001], in 54.0 Å² and 111 atoms; the film is strained by +0.1% and −0.4% in the plane and +0.2% along its normal", "values": {"work_of_separation_J_per_m2": 5.11, "shortest_distance_across_A": 2.17, "contact_potential_eV": -0.37}, "standard_errors": {}, "definitions": {"work_of_separation_J_per_m2": "The energy to part the interface into two relaxed slabs, with the film still strained.", "shortest_distance_across_A": "The shortest distance between an atom of the substrate and one of the film.", "contact_potential_eV": "The film's work function less the substrate's, on the bare faces that join."}, "search": ["the learned potential PET-MAD, with D3's dispersion, relaxed 30 placings of 3 pairs of endings, and has a work of separation of 5.37 J/m² for this one", "ZrSi₂ ends, before relaxing and in one cell of its face, in Si₂, Zr at 2.1 Å, Si at 2.9 Å", "in the search, ferromagnetic Ni kept its bulk's structure throughout"], "other_endings": ["in the same DFT with ZrSi₂ ending in Si, Zr at 0.8 Å, Si₂ at 2.9 Å, which ranks 0.85 J/m² behind: contact potential +0.77 eV and work of separation 4.13 J/m², with a bare work function of 4.29 eV for ZrSi₂ and Ni–Si nearest across (its joined cell's furthest atom, of Si, moved 0.24 Å)", "in the same DFT with ZrSi₂ ending in Zr, Si at 0.8 Å, Si at 2.3 Å, which ranks 1.10 J/m² behind: contact potential +0.85 eV and work of separation 4.04 J/m², with a bare work function of 4.22 eV for ZrSi₂ and Ni–Si nearest across (its joined cell's furthest atom, of Si, moved 1.33 Å; less sure, for a rearranged joined cell and a rearranged bare slab)"], "bonding": "shortest distance across 2.17 Å (Ni–Si, the film's atom first); contacts within 1.17 times their covalent radii and 0.7 Å of both atoms' shortest: Ni–Si 44.5 per nm² at 2.17–2.57 Å", "structure": {"cell_A": [[7.327, 0.0, 0.0], [0.0, 7.364, 0.0], [0.0, 0.0, 38.4]], "symbols": "Zr Si Si Zr Si Si Zr Si Si Zr Si Si Zr Si Si Zr Si Si Zr Si Si Zr Si Si Zr Si Si Zr Si Si Zr Si Si Zr Si Si Zr Si Si Zr Si Si Zr Si Si Zr Si Si Ni Ni Ni Ni Ni Ni Ni Ni Ni Ni Ni Ni Ni Ni Ni Ni Ni Ni Ni Ni Ni Ni Ni Ni Ni Ni Ni Ni Ni Ni Ni Ni Ni Ni Ni Ni Ni Ni Ni Ni Ni Ni Ni Ni Ni Ni Ni Ni Ni Ni Ni Ni Ni Ni Ni Ni Ni Ni Ni Ni Ni Ni Ni", "substrate_atoms": 48, "positions_from_the_learned_potential_A": [[2.74, 7.36, 6.86], [0.91, 1.84, 7.2], [2.75, 1.84, 8.88], [0.91, 7.36, 9.79], [0.92, 1.84, 11.9], [2.75, 0.0, 11.9], [2.75, 1.84, 14.04], [0.92, 0.0, 14.84], [2.75, 3.68, 16.36], [0.9, 1.86, 17.16], [1.27, 3.69, 19.51], [2.75, 1.68, 19.12], [2.74, 3.68, 6.86], [0.91, 5.52, 7.2], [2.75, 5.52, 8.88], [0.91, 3.68, 9.79], [0.92, 5.52, 11.9], [2.75, 3.68, 11.9], [2.75, 5.52, 14.04], [0.92, 3.68, 14.84], [2.75, 0.0, 16.35], [0.9, 5.51, 17.16], [1.07, 0.0, 19.11], [2.75, 5.69, 19.12], [6.41, 7.36, 6.86], [4.58, 1.84, 7.2], [6.41, 1.84, 8.88], [4.58, 7.36, 9.79], [4.58, 1.84, 11.9], [6.41, 0.0, 11.9], [6.41, 1.84, 14.04], [4.58, 0.0, 14.84], [6.41, 3.68, 16.37], [4.6, 1.86, 17.16], [4.23, 3.69, 19.51], [6.41, 1.5, 19.51], [6.41, 3.68, 6.86], [4.58, 5.52, 7.2], [6.41, 5.52, 8.88], [4.58, 3.68, 9.79], [4.58, 5.52, 11.9], [6.41, 3.68, 11.9], [6.41, 5.52, 14.04], [4.58, 3.68, 14.84], [6.41, 0.0, 16.37], [4.6, 5.51, 17.16], [4.44, 0.0, 19.11], [6.41, 5.87, 19.5], [0.31, 2.46, 31.54], [1.53, 1.23, 29.8], [0.31, 2.46, 28.07], [1.53, 1.23, 26.33], [0.31, 2.46, 24.59], [1.53, 1.23, 22.85], [0.31, 2.46, 21.11], [2.75, 2.46, 31.54], [3.97, 1.23, 29.8], [2.75, 2.46, 28.07], [3.97, 1.23, 26.33], [2.75, 2.46, 24.59], [3.97, 1.23, 22.85], [2.75, 2.46, 21.11], [5.19, 2.46, 31.54], [6.41, 1.23, 29.8], [5.19, 2.46, 28.07], [6.41, 1.23, 26.33], [5.19, 2.46, 24.59], [6.41, 1.23, 22.85], [5.19, 2.46, 21.11], [0.31, 0.0, 31.54], [1.53, 6.14, 29.8], [0.31, 0.0, 28.07], [1.53, 6.14, 26.33], [0.31, 0.0, 24.59], [1.53, 6.14, 22.85], [0.31, 0.0, 21.11], [2.75, 0.0, 31.54], [3.97, 6.14, 29.8], [2.75, 0.0, 28.07], [3.97, 6.14, 26.33], [2.75, 0.0, 24.59], [3.97, 6.14, 22.85], [2.75, 0.0, 21.11], [5.19, 0.0, 31.54], [6.41, 6.14, 29.8], [5.19, 0.0, 28.07], [6.41, 6.14, 26.33], [5.19, 0.0, 24.59], [6.41, 6.14, 22.85], [5.19, 0.0, 21.11], [0.31, 4.91, 31.54], [1.53, 3.69, 29.8], [0.31, 4.91, 28.07], [1.53, 3.69, 26.33], [0.31, 4.91, 24.59], [1.53, 3.69, 22.85], [0.31, 4.91, 21.11], [2.75, 4.91, 31.54], [3.97, 3.69, 29.8], [2.75, 4.91, 28.07], [3.97, 3.69, 26.33], [2.75, 4.91, 24.59], [3.97, 3.69, 22.85], [2.75, 4.91, 21.11], [5.19, 4.91, 31.54], [6.41, 3.69, 29.8], [5.19, 4.91, 28.07], [6.41, 3.69, 26.33], [5.19, 4.91, 24.59], [6.41, 3.69, 22.85], [5.19, 4.91, 21.11]], "relaxed_positions_A": [[2.74, 7.36, 6.86], [0.91, 1.84, 7.2], [2.75, 1.84, 8.88], [0.91, 7.36, 9.79], [0.92, 1.84, 11.9], [2.75, 0.0, 11.9], [2.75, 1.84, 14.04], [0.92, 0.0, 14.84], [2.75, 3.68, 16.35], [0.9, 1.86, 17.14], [1.16, 3.68, 19.5], [2.75, 1.73, 19.13], [2.74, 3.68, 6.86], [0.91, 5.52, 7.2], [2.75, 5.52, 8.88], [0.91, 3.68, 9.79], [0.92, 5.52, 11.9], [2.75, 3.68, 11.9], [2.75, 5.52, 14.04], [0.92, 3.68, 14.84], [2.75, 0.0, 16.35], [0.9, 5.51, 17.14], [1.03, -0.0, 19.13], [2.75, 5.63, 19.13], [6.41, 7.36, 6.86], [4.58, 1.84, 7.2], [6.41, 1.84, 8.88], [4.58, 7.36, 9.79], [4.58, 1.84, 11.9], [6.41, 0.0, 11.9], [6.41, 1.84, 14.04], [4.58, 0.0, 14.84], [6.41, 3.68, 16.37], [4.6, 1.86, 17.14], [4.35, 3.68, 19.5], [6.42, 1.6, 19.51], [6.41, 3.68, 6.86], [4.58, 5.52, 7.2], [6.41, 5.52, 8.88], [4.58, 3.68, 9.79], [4.58, 5.52, 11.9], [6.41, 3.68, 11.9], [6.41, 5.52, 14.04], [4.58, 3.68, 14.84], [6.41, -0.0, 16.35], [4.6, 5.51, 17.14], [4.48, -0.0, 19.13], [6.41, 5.76, 19.51], [0.31, 2.45, 31.6], [1.53, 1.23, 29.86], [0.31, 2.45, 28.12], [1.53, 1.23, 26.38], [0.32, 2.45, 24.66], [1.55, 1.21, 22.87], [0.3, 2.47, 21.24], [2.75, 2.45, 31.6], [3.97, 1.23, 29.86], [2.75, 2.45, 28.12], [3.97, 1.23, 26.38], [2.75, 2.44, 24.64], [3.95, 1.21, 22.87], [2.75, 2.53, 21.15], [5.19, 2.45, 31.6], [6.42, 1.23, 29.86], [5.19, 2.45, 28.12], [6.42, 1.23, 26.38], [5.19, 2.45, 24.66], [6.42, 1.22, 22.96], [5.21, 2.47, 21.24], [0.31, 0.0, 31.6], [1.53, 6.14, 29.86], [0.31, 0.0, 28.12], [1.53, 6.14, 26.38], [0.32, 0.0, 24.64], [1.55, 6.16, 22.87], [0.24, 0.0, 21.15], [2.75, 0.0, 31.6], [3.97, 6.14, 29.86], [2.75, 0.0, 28.12], [3.97, 6.14, 26.38], [2.75, 0.0, 24.62], [3.95, 6.16, 22.87], [2.75, -0.0, 20.73], [5.19, 0.0, 31.6], [6.42, 6.14, 29.86], [5.19, 0.0, 28.12], [6.42, 6.14, 26.38], [5.18, 0.0, 24.64], [6.42, 6.14, 22.95], [5.26, -0.0, 21.15], [0.31, 4.91, 31.6], [1.53, 3.68, 29.86], [0.31, 4.91, 28.12], [1.53, 3.68, 26.38], [0.32, 4.92, 24.66], [1.54, 3.68, 22.96], [0.3, 4.9, 21.24], [2.75, 4.91, 31.6], [3.97, 3.68, 29.86], [2.75, 4.91, 28.12], [3.97, 3.68, 26.38], [2.75, 4.92, 24.64], [3.97, 3.68, 22.96], [2.75, 4.84, 21.15], [5.19, 4.91, 31.6], [6.42, 3.68, 29.86], [5.19, 4.91, 28.12], [6.42, 3.68, 26.38], [5.19, 4.92, 24.66], [6.42, 3.68, 22.99], [5.21, 4.89, 21.24]], "largest_force_eV_per_A": 0.031}, "run_times": ["structure search with the learned potential PET-MAD and D3 (111 atoms): 160 s on 16 vCPUs (AMD EPYC).", "r²SCAN+rVV10 relaxation of a slab in our DFT code, 7 runs (48 to 111 atoms): 21 to 1,444 s each on 16 vCPUs (AMD EPYC, Intel Xeon).", "r²SCAN+rVV10 single point of a slab in our DFT code, 7 runs (48 to 111 atoms): 16 to 936 s each on 16 vCPUs (AMD EPYC, Intel Xeon)."]}